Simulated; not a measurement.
{"formula": "Ba3BiN", "space_group": "Pm-3m", "property": "electric field gradients and quadrupole couplings", "method": {"name": "r²SCAN+rVV10", "program": "dft", "known_error": "In our tests on 74 crystals, 83 quadrupole couplings of various elements lay typically 10% from the measured ones, and within 25% four times in five, though small ones can be far off."}, "notes": ["The gradients are for atoms at rest. Vzz is the tensor's principal value of largest size. A coupling is the size of eQVzz/h, for the isotope's tabulated quadrupole moment Q (Stone, IAEA, INDC(NDS)-0833, 2021).", "Spin–orbit coupling is left out, which can move the gradients at and beside Bi. In our tests it moved some heavy elements' by next to nothing, and Bi's in Bi₂Se₃ by over half.", "The remaining notes are on the crystal's structure and ground state.", "Without spin–orbit coupling, the gap in r²SCAN+rVV10 of a compound of Pb, Bi or Po can be far wider than the real one, as it is in PbTe and Bi₂Te₃."], "caution": "The crystal's structure or ground state is in some doubt; see the notes after the results.", "values": {"sites": {"Ba": {"Vzz_1e21_V_per_m2": -32.2, "asymmetry": 0.0, "Vzz_axis": "along ⟨100⟩ (towards a neighbouring N)", "isotope": "137Ba", "quadrupole_coupling_size_MHz": 184, "highest_NQR_line_MHz": 91.8}, "Bi": {"Vzz_1e21_V_per_m2": 0.0}, "N": {"Vzz_1e21_V_per_m2": 0.0}}}, "structure": {"cell": {"a": 5.511}, "sites": [["Ba", "3c", 0, 0.5, 0.5], ["Bi", "1a", 0, 0, 0], ["N", "1b", 0.5, 0.5, 0.5]], "relaxed_in": "r²SCAN+rVV10", "starting_structure": "a calculated one from the Materials Project"}, "ground_state": {"method": "r²SCAN+rVV10", "program": "dft", "energy_above_hull_meV_per_atom": 62, "magnetic_order": "none"}, "notes_on_the_results": {"notes": ["Among the atoms of Ba, Vzz lies along 3 different directions.", "The remaining notes are on the crystal's structure and ground state.", "The crystal lies 62 meV per atom above another structure of this formula, one from the Materials Project in space group P6_3/mmc."]}, "run_times": {"this_property": ["r²SCAN+rVV10 single point with electric field gradients, 2 runs (5 atoms): 12 s (1,024 k-points) and 19 s (2,916 k-points) on 4 vCPUs (AMD EPYC)."]}}